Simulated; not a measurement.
{"formula": "MgSb4Te7", "space_group": "P-3m1", "property": "electronic permittivity and Born charges", "method": {"name": "HSE06 perturbation theory, with the ions held, on the structure from r²SCAN+rVV10", "program": "dft", "known_error": "In our tests of HSE06 on 19 crystals without moments, the electronic permittivity was typically 2% from the measured one, and at worst 35% too low."}, "notes": ["The structure's stability wasn't tested in HSE06.", "The remaining notes are on the crystal's structure and ground state.", "Without spin–orbit coupling, a narrow gap in r²SCAN+rVV10 of a compound of Sb, Te, Hg or Tl can be too wide as well as too narrow.", "With spin–orbit coupling a gap in r²SCAN+rVV10 is usually too narrow, so it needn't be nearer the real one than the gap without."], "caution": "Some of these results are doubtful; see the notes after them.", "values": {"electronic_permittivity": null, "refractive_index": null, "principal_refractive_indices": null, "birefringence": null, "reflectance_below_the_gap": null, "electronic_polarisability_Å3_per_formula_unit": null, "electronic_permittivity_tensor": null, "born_charges_e": null}, "structure": {"cell": {"a": 4.283, "c": 24.042}, "sites": [["Mg", "1a", 0, 0, 0], ["Sb", "2d", "1/3", "2/3", 0.1529], ["Sb", "2d", "1/3", "2/3", 0.4178], ["Te", "1b", 0, 0, 0.5], ["Te", "2c", 0, 0, 0.2222], ["Te", "2d", "1/3", "2/3", 0.6527], ["Te", "2d", "1/3", "2/3", 0.9318]], "relaxed_in": "r²SCAN+rVV10", "starting_structure": "a calculated one, made by putting other elements into a structure from the Materials Project or the Crystallography Open Database and relaxing it with the learned potential PET-OMat"}, "ground_state": {"method": "r²SCAN+rVV10", "program": "dft", "energy_above_hull_meV_per_atom": 5, "magnetic_order": "none"}, "notes_on_the_results": {"notes": ["The numbers that follow are only as calculated, and are too unsure to count as results. The response to a field didn't converge with the k-points of our usual mesh, and no finer one was run.", "Electronic permittivity ε∞, with the ions held: 25.68 in the plane of a and b and 16.24 along c, with a mean of 22.54. Well below the gap and above the vibrations, the mean gives a refractive index of 4.747, and the birefringence is 1.038, with the lower index for a field along c.", "Born charges in e, as means over directions, with their range over an element's sites: Mg +4.24, Sb +5.83 to +7.03, Te −5.95 to −3.14.", "Where the gap without exact exchange is narrow or closed, as it is here, HSE06's electronic permittivity can be far off.", "Spin–orbit coupling closes the gap in r²SCAN+rVV10, so these values, which leave it out, may be far off."]}, "run_times": {"this_property": ["HSE06 single point (12 atoms, 25 k-points): 19 s on 16 vCPUs (AMD EPYC).", "HSE06 DFPT permittivity and Born charges with their ground state (12 atoms, 25 k-points): 6.5 min on 32 vCPUs (Intel Xeon).", "Together these used 3.6 vCPU-hours."]}}